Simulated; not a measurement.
{"formula": "SrSnSe3", "space_group": "P2_1/c", "property": "relaxed structure and formation energy", "method": {"name": "r²SCAN+rVV10", "program": "dft"}, "notes": ["A learned potential took the relaxation's first steps, and DFT finished it. No distortion of lower symmetry was looked for, except any that an order of spins or orbitals brings, so the crystal may be unstable against one.", "The values with spin–orbit coupling rest on a further run, with no atom moved. All the others leave it out.", "The hull is built from a list of measured and predicted phases of these elements, in the same method. Most of those were relaxed by a learned potential and then loosely by DFT, which in a few left the potential's cell as it was.", "A label such as Se1 counts that element's sites, in the structure's order.", "The formation energy is relative to fcc Sr (ferromagnetic in r²SCAN+rVV10, unlike the real metal; the moments lower that metal by about 8 meV per Sr atom), grey Sn and trigonal Se.", "The gap in r²SCAN+rVV10 is typically 20 to 30% too narrow, by our tests."], "caution": "Some of these results are doubtful; see the notes after them.", "structure": {"cell": {"a": 7.846, "b": 6.691, "c": 10.835, "beta": 97.03}, "sites": [["Sr", "4e", 0.1516, 0.2312, 0.1593], ["Sn", "4e", 0.3996, 0.7379, 0.036], ["Se", "4e", 0.0961, 0.7241, 0.1032], ["Se", "4e", 0.3018, 0.0896, 0.9205], ["Se", "4e", 0.4521, 0.5691, 0.8294]], "relaxed_in": "r²SCAN+rVV10", "before_relaxation": {"source": "a calculated one from the Alexandria database", "space_group": "P2_1/c", "cell": {"a": 8.532, "b": 6.741, "c": 11.939, "beta": 109.16}, "sites": [["Sr", "4e", 0.2013, 0.2311, 0.1294], ["Sn", "4e", 0.4024, 0.7407, 0.0118], ["Se", "4e", 0.1393, 0.7217, 0.0702], ["Se", "4e", 0.3003, 0.0977, 0.8992], ["Se", "4e", 0.4505, 0.5633, 0.8321]]}}, "values": {"formation_energy_eV_per_atom": -1.136, "energy_above_hull_meV_per_atom": 85, "cohesive_energy_eV_per_atom": 3.84, "band_gap_eV": 1.17, "gap_is_direct": false, "least_direct_gap_eV": 1.29, "density_g_per_cm3": 5.22, "volume_Å3_per_atom": 28.23, "magnetic_order": "none", "formation_energy_with_spin_orbit_eV_per_atom": -1.133, "band_gap_with_spin_orbit_eV": 1.17, "least_direct_gap_with_spin_orbit_eV": 1.26, "dimensions_of_bonding": 3, "is_polar": false, "nearest_neighbours_Å": {"Sn–Se": 2.57, "Sr–Se": 3.12}, "neighbours": {"Sr": "8 Se at 3.12 to 3.46 Å [1 more Se at 4.15 Å]", "Sn": "6 Se (5 at 2.57 to 2.73 and 1 at 3.41 Å)", "Se1": "1 Sn at 2.57 Å and 4 Sr at 3.26 to 3.46 Å", "Se2": "2 Sn at 2.60 and 2.73 Å (96° apart) and 2 Sr at 3.12 and 3.16 Å", "Se3": "3 Sn (1 at 2.59, 1 at 2.70 and 1 at 3.41 Å, the nearest two 88° apart) and 2 Sr at 3.37 and 3.45 Å"}, "shortest_distances_of_other_pairs_Å": {"Sn–Sn": 3.68}, "lowest_mixture_of_other_formulas": [{"formula": "SnSe2", "space_group": "P-3m1", "share_of_atoms": 0.6, "formation_energy_eV_per_atom": -0.443, "structure_is_from": "the Materials Project"}, {"formula": "SrSe", "space_group": "Fm-3m", "share_of_atoms": 0.4, "formation_energy_eV_per_atom": -2.388, "structure_is_from": "the Materials Project"}], "energy_above_that_mixture_meV_per_atom": 85}, "notes_on_the_results": {"notes": ["The crystal's relaxation moved far from the starting structure.", "Through its 8 Se, Sr shares faces with 2 Sn, edges with 6 Sr and 2 Sn, and corners with 4 Sr and 4 Sn. Through its 6 Se, Sn shares faces with 2 Sr, edges with 2 Sr and 2 Sn, and corners with 4 Sr and 4 Sn (Sn–Se–Sn 129 to 142°).", "Another structure of this formula, one built by analogy with a form of SrSnS₃, in space group Pnma, lies 83 meV per atom below the crystal. That structure has a formation energy of −1.219 eV per atom and 25.8 Å³ per atom, and is listed with 20 atoms in its primitive cell. On its own mesh of k-points, that structure's gap is 0.5 eV in r²SCAN+rVV10 (a full calculation, which looks between those k-points, may find it up to 1 eV narrower, or closed).", "No moments survive from a start with parallel spins.", "The band gap is indirect, from a point near k = (0.33, 0.21, 0.19) to Γ. The least direct gap lies at Γ. Here k is in the reciprocal axes of the conventional cell."], "on_the_method": {"known_error": "On compounds with a large volume per atom in our tests, it missed measured formation enthalpies by 0.06 eV per atom and volumes by 1.7% on average. Its competing phases and elements may have used any of our builds. Put on one zero, their energies agreed within 0.13 meV per atom in nine of ten, but about one magnetic run in fifty ended in another state."}}, "run_times": {"relaxation_and_ground_state": ["The learned potential PET-MAD, first guess at the structure, which DFT may not use (20 atoms): 20 s on 4 vCPUs (AMD EPYC).", "r²SCAN+rVV10 single point, 2 runs (20 atoms): 16 s (18 k-points, spin-polarised) and 25 s (72 k-points) on 16 vCPUs (Intel Xeon).", "r²SCAN+rVV10 single point (20 atoms, 12 k-points): 11 s on 4 vCPUs (AMD EPYC).", "r²SCAN+rVV10 relaxation, 2 runs (20 atoms, 18 k-points): 9 s (2 steps) and 29 s (11 steps) on 16 vCPUs (Intel Xeon).", "r²SCAN+rVV10 single point with band energies, 3 runs (20 atoms, 18 k-points): from 17 s (bands at 28 k-points) to 37 s (bands at 56 k-points) on 16 vCPUs (Intel Xeon), summing to 85 s.", "r²SCAN+rVV10+SOC single point with band energies (20 atoms, 12 k-points, bands at 15 k-points): 25 s on 16 vCPUs (AMD EPYC).", "Together these used 52 vCPU-minutes."]}}